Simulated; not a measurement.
{"material": "amorphous SiO₂/largely crystalline HfO₂ with an oxide layer of 75% U and 25% Yb", "family": "dipole layers between amorphous silica and largely crystalline hafnia", "design": {"dopant": "U", "codopant": "Yb", "share": 25}, "added_cations_1e14_per_cm2": {"U": 5.44, "Yb": 1.81}, "method": "Learned potentials made this structure. NEP89 quenched the two films, and PET-MAD relaxed them, and then, with every mass set to 25 u, melted the middle of the stack at 5000 K, held it at 3200 K for 4.5 ps, cooled it to 1400 K in 9 ps and then to 100 K, and relaxed it. r²SCAN in VASP at 420 eV (PAW, Γ point, dipole correction) then relaxed it for up to 12 steps, towards 0.12 eV/Å. Atoms tagged 0 stayed where the potentials put them, and those tagged 2 moved as one body. A threshold shift is the vacuum step of a blank, which is the same stack with a layer of HfO₂, less this stack's. The learned potential is poor for open 4f shells, so it melted Lu in place of Yb, and only the DFT relaxation tells the two apart. There Yb is trivalent, with its 4f electrons held in the core, so their levels are left out of the gap. Our DFT code has no PAW file of Eu, Gd or Yb with 4f in the core, so VASP calculated these cells. The undoped ones are our DFT code's.", "check_against_measurements": "This method missed its check: for six elements, differences between mean shifts were 0.32 V off, where 0.25 was allowed and predicting no change gives 0.44. That supports a large change's direction, and not its size. The other quantities are unchecked. No measured shift was compared for U. No measured shift was compared for Yb.", "limits": "There is no silicon channel, gate metal or fixed charge, and the layer was put at the interface by hand. The potentials have no explicit long-range electrostatics. PET-MAD's energies favour large dipoles more than r²SCAN's do, so it probably exaggerates differences between layers. The slab's free faces can set its gap. The melt's height is fixed by an assumed volume for each oxide, which the added thickness mostly repeats.", "note": "This is one small glass. Its step scatters from glass to glass by 0.6 to 1.2 V, depending on the layer, so only the mean of many is a prediction. A state's shares are of its weight inside VASP's PAW spheres, and another division would give other shares.", "zero_of_the_shifts": "The blank only adds HfO₂ to HfO₂, which should shift nothing, yet its vacuum step lies 0.26 ± 0.05 V from that of the stack with no layer, for an unknown cause. So the zero of these shifts is unsure by about that much, and those from the blank were mostly more negative than the measured ones. This layer's mean shift is negative from the blank and positive from the stack with no layer, so the calculation doesn't show which way it moves a threshold.", "threshold_shift_of_all_cells_V": {"mean": -0.079, "standard_error": 0.065, "cells": 127, "mean_from_the_stack_with_no_layer": 0.186}, "r2SCAN": {"vacuum_step_hafnia_less_silica_eV": -0.735, "slab_gap_eV": 1.179, "highest_filled_state_shares": {"O": 0.93, "Si": 0.0, "Hf": 0.06, "U": 0.0, "Yb": 0.0}, "lowest_empty_state_shares": {"O": 0.03, "Si": 0.0, "Hf": 0.0, "U": 0.97, "Yb": 0.0}, "threshold_shift_V": -0.234, "largest_force_left_eV_per_angstrom": 0.997, "dopants": {"U": {"effective_coordination_number": 4.64, "oxygen_bond_angstrom": 2.037, "share_of_its_oxygens_on_Si": 0.38, "share_of_its_oxygens_on_Hf": 0.53}, "Yb": {"effective_coordination_number": 6.68, "oxygen_bond_angstrom": 2.305, "share_of_its_oxygens_on_Si": 0.43, "share_of_its_oxygens_on_Hf": 0.71}}, "Si_O_Si_bridges": 38, "oxygens_on_one_Si": 20, "O_O_bonds": 0}, "structure_from_the_learned_potentials": {"cell_angstrom": [10.5, 10.5, 30.0], "elements": "O O O Si O O Si O O Si Si Si O O Si Si O Si O Si O Si Si Si O O Si O Si O O O Si Si O O Si O O Si O O Si O O O O O O O O O O Si O Si Si O O Si O O O O O O O O Si O O O O Hf Hf O O O O O O O O Hf Hf O O Hf O O O Hf O O O O Hf Hf O O O O Hf O Hf O O O Hf O Hf Hf O O O O O Hf Hf Hf O O O Hf Hf O O Hf O Hf O O O Hf O Hf O O O O Hf O Hf O O O U O O O O U Yb O O U O O O O U Yb O O O O U O O O O O U", "tags": "01101111001111000100001000001101110101111011110100001100111001111000101021211221222121121211111111222211122221221211122112212211122222112112221111111111111111111111111111111", "positions_angstrom": [[9.99, 1.163, 5.281], [7.72, 9.078, 10.538], [8.429, 8.83, 18.403], [6.334, 0.602, 7.071], [10.471, 8.531, 9.214], [4.882, 5.918, 14.412], [4.918, 3.459, 15.949], [1.003, 3.614, 14.739], [8.33, 4.993, 7.773], [7.31, 4.896, 9.038], [10.423, 1.548, 9.139], [4.212, 8.7, 9.723], [5.544, 10.372, 15.799], [0.014, 2.803, 10.121], [10.016, 8.405, 7.662], [2.273, 7.023, 6.891], [2.165, 5.665, 5.993], [8.638, 5.141, 11.678], [5.89, 4.426, 8.357], [10.462, 2.546, 6.07], [2.137, 4.033, 8.062], [7.879, 7.685, 5.848], [5.081, 5.967, 10.626], [8.198, 4.75, 6.157], [9.816, 9.944, 7.161], [5.176, 10.099, 6.519], [4.969, 8.501, 6.741], [7.59, 0.715, 6.052], [1.821, 8.529, 16.872], [6.5, 6.136, 9.823], [8.616, 7.689, 7.285], [5.3, 5.168, 12.003], [0.697, 3.837, 11.122], [7.969, 8.172, 11.884], [2.608, 6.528, 8.416], [6.805, 1.044, 10.869], [9.007, 10.452, 5.836], [10.097, 4.544, 12.084], [3.884, 4.954, 10.023], [7.674, 0.084, 9.892], [2.226, 1.936, 16.681], [3.49, 7.952, 6.296], [1.007, 2.876, 16.151], [8.746, 6.778, 11.502], [9.082, 0.778, 9.606], [10.122, 1.983, 16.407], [8.546, 9.016, 5.084], [8.191, 4.366, 10.287], [6.987, 0.029, 8.436], [0.841, 7.789, 6.94], [8.214, 6.169, 5.314], [1.482, 3.083, 5.709], [4.445, 7.453, 10.734], [5.364, 0.641, 11.514], [6.249, 7.796, 6.003], [5.566, 3.624, 6.958], [2.489, 5.139, 9.206], [7.686, 1.311, 14.704], [1.097, 0.463, 9.38], [2.477, 4.132, 6.477], [10.492, 2.224, 7.653], [9.909, 6.616, 16.934], [4.71, 10.082, 10.448], [2.636, 8.937, 9.445], [1.877, 3.031, 11.855], [5.664, 2.043, 7.271], [4.088, 3.887, 6.33], [4.992, 8.235, 8.33], [1.165, 9.426, 9.936], [6.736, 4.058, 5.91], [1.306, 5.097, 10.279], [9.41, 3.754, 5.727], [3.615, 0.413, 22.902], [6.565, 1.916, 19.064], [2.202, 5.67, 23.387], [7.826, 5.76, 21.05], [3.179, 9.392, 16.973], [8.823, 2.171, 24.867], [8.825, 9.167, 24.868], [10.139, 6.544, 19.688], [1.087, 0.42, 23.102], [6.338, 3.922, 23.102], [0.765, 9.171, 24.914], [9.302, 0.503, 20.869], [10.119, 0.42, 24.494], [4.96, 0.633, 19.136], [2.194, 9.217, 21.19], [2.203, 9.17, 23.388], [2.784, 2.193, 21.211], [8.824, 5.672, 24.869], [4.477, 5.482, 19.08], [3.702, 4.128, 20.823], [7.639, 1.577, 20.684], [7.687, 4.765, 12.914], [5.184, 5.531, 21.412], [2.543, 5.8, 21.29], [4.209, 7.201, 20.768], [8.14, 7.659, 16.778], [8.866, 7.414, 22.91], [3.573, 9.168, 24.86], [8.867, 0.416, 22.911], [0.764, 2.171, 24.915], [8.013, 2.588, 16.208], [8.717, 9.205, 12.934], [1.087, 7.986, 19.987], [6.339, 0.422, 23.102], [3.614, 3.917, 22.904], [1.086, 3.92, 23.099], [4.866, 7.42, 24.489], [6.49, 7.804, 15.659], [7.455, 9.171, 23.395], [2.201, 2.171, 23.387], [10.088, 3.602, 19.323], [6.012, 2.17, 24.915], [5.117, 2.266, 17.066], [0.522, 7.415, 13.781], [0.851, 8.841, 18.194], [4.866, 0.419, 24.488], [10.119, 3.92, 24.493], [6.392, 5.129, 19.685], [0.12, 1.89, 21.372], [1.088, 7.419, 23.101], [6.34, 7.422, 23.104], [1.177, 2.217, 19.772], [4.866, 3.92, 24.488], [6.013, 5.67, 24.916], [2.463, 0.704, 19.109], [3.684, 0.747, 17.462], [7.56, 9.335, 21.256], [7.453, 2.171, 23.394], [3.572, 2.168, 24.858], [3.573, 5.671, 24.859], [0.766, 5.669, 24.914], [10.119, 7.419, 24.493], [5.452, 3.274, 20.13], [2.835, 5.456, 17.891], [3.616, 7.416, 22.902], [6.208, 7.328, 19.871], [10.257, 0.861, 19.116], [8.864, 3.918, 22.911], [7.454, 5.671, 23.396], [6.013, 9.172, 24.915], [3.667, 0.161, 20.749], [2.785, 7.267, 19.149], [9.96, 9.001, 20.706], [0.394, 0.546, 13.624], [8.182, 7.718, 20.318], [7.819, 1.176, 17.586], [2.354, 3.921, 19.252], [6.701, 7.768, 12.827], [9.094, 4.324, 16.298], [6.657, 6.024, 14.276], [0.368, 5.599, 15.138], [5.622, 10.423, 12.949], [7.748, 6.23, 18.286], [6.869, 9.908, 14.56], [0.862, 9.313, 15.782], [4.535, 2.042, 11.777], [4.752, 9.097, 21.007], [6.471, 3.963, 15.648], [3.684, 3.742, 12.637], [9.812, 10.433, 17.305], [8.493, 6.415, 14.807], [2.007, 6.924, 16.551], [2.714, 5.17, 13.186], [3.96, 4.6, 16.572], [0.372, 9.27, 13.601], [1.043, 4.373, 17.082], [4.297, 2.965, 14.527], [8.622, 9.364, 15.738], [0.972, 9.266, 11.528], [7.429, 3.714, 18.452], [9.577, 5.01, 18.182]]}, "structure_after_r2SCAN": {"cell_angstrom": [10.5, 10.5, 30.0], "elements": "O O O Si O O Si O O Si Si Si O O Si Si O Si O Si O Si Si Si O O Si O Si O O O Si Si O O Si O O Si O O Si O O O O O O O O O O Si O Si Si O O Si O O O O O O O O Si O O O O Hf Hf O O O O O O O O Hf Hf O O Hf O O O Hf O O O O Hf Hf O O O O Hf O Hf O O O Hf O Hf Hf O O O O O Hf Hf Hf O O O Hf Hf O O Hf O Hf O O O Hf O Hf O O O O Hf O Hf O O O U O O O O U Yb O O U O O O O U Yb O O O O U O O O O O U", "tags": "01101111001111000100001000001101110101111011110100001100111001111000101021211221222121121211111111222211122221221211122112212211122222112112221111111111111111111111111111111", "positions_angstrom": [[9.99, 1.163, 5.281], [7.77, 9.052, 10.43], [9.247, 8.65, 18.07], [6.334, 0.602, 7.071], [10.494, 8.53, 9.209], [5.053, 6.25, 14.48], [5.641, 3.341, 15.806], [2.111, 3.245, 14.474], [8.33, 4.993, 7.773], [7.31, 4.896, 9.038], [10.44, 1.537, 9.127], [4.236, 8.639, 9.747], [6.051, 10.437, 15.741], [0.067, 2.785, 10.113], [10.016, 8.405, 7.662], [2.273, 7.023, 6.891], [2.165, 5.665, 5.993], [8.772, 5.149, 11.576], [5.89, 4.426, 8.357], [10.462, 2.546, 6.07], [2.137, 4.033, 8.062], [7.879, 7.685, 5.848], [5.039, 5.874, 10.697], [8.198, 4.75, 6.157], [9.816, 9.944, 7.161], [5.176, 10.099, 6.519], [4.969, 8.501, 6.741], [7.59, 0.715, 6.052], [2.572, 8.372, 16.568], [6.494, 6.045, 9.942], [8.616, 7.689, 7.285], [5.21, 5.052, 12.088], [0.756, 3.884, 11.014], [8.096, 8.129, 11.729], [2.608, 6.528, 8.416], [6.805, 1.017, 10.863], [9.007, 10.452, 5.836], [10.193, 4.495, 12.086], [3.878, 4.909, 10.007], [7.688, 0.088, 9.87], [2.988, 1.717, 16.573], [3.49, 7.952, 6.296], [1.816, 2.642, 15.959], [8.929, 6.772, 11.354], [9.086, 0.807, 9.602], [10.879, 1.845, 16.119], [8.546, 9.016, 5.084], [8.31, 4.37, 10.204], [6.987, 0.029, 8.436], [0.841, 7.789, 6.94], [8.214, 6.169, 5.314], [1.482, 3.083, 5.709], [4.419, 7.373, 10.752], [5.422, 0.543, 11.588], [6.249, 7.796, 6.003], [5.566, 3.624, 6.958], [2.499, 5.142, 9.192], [8.149, 1.2, 14.522], [1.104, 0.445, 9.375], [2.477, 4.132, 6.477], [10.492, 2.224, 7.653], [10.61, 6.479, 16.549], [4.759, 9.963, 10.552], [2.683, 8.94, 9.407], [2.085, 3.173, 11.601], [5.664, 2.043, 7.271], [4.088, 3.887, 6.33], [4.992, 8.235, 8.33], [1.212, 9.404, 9.903], [6.736, 4.058, 5.91], [1.247, 5.198, 10.201], [9.41, 3.754, 5.727], [4.464, 0.225, 22.557], [7.4, 1.7, 18.751], [3.052, 5.482, 23.042], [8.704, 5.516, 20.635], [3.95, 9.183, 16.711], [9.673, 1.983, 24.521], [9.675, 8.979, 24.523], [10.949, 6.426, 19.328], [1.937, 0.232, 22.756], [7.188, 3.733, 22.757], [1.615, 8.983, 24.568], [10.182, 0.392, 20.555], [10.968, 0.231, 24.149], [5.82, 0.433, 18.851], [3.033, 9.032, 20.88], [3.053, 8.982, 23.042], [3.657, 2.02, 20.864], [9.674, 5.483, 24.524], [5.296, 5.388, 18.779], [4.57, 3.93, 20.509], [8.494, 1.418, 20.352], [7.72, 4.844, 12.732], [6.061, 5.344, 21.066], [3.418, 5.589, 20.953], [5.04, 7.006, 20.46], [8.822, 7.531, 16.452], [9.716, 7.226, 22.564], [4.423, 8.98, 24.515], [9.716, 0.227, 22.566], [1.614, 1.983, 24.57], [8.745, 2.523, 15.963], [8.865, 9.186, 12.748], [1.897, 7.867, 19.673], [7.189, 0.234, 22.756], [4.463, 3.729, 22.559], [1.935, 3.732, 22.754], [5.716, 7.232, 24.144], [7.038, 8.018, 15.56], [8.304, 8.983, 23.049], [3.051, 1.983, 23.041], [10.997, 3.51, 18.941], [6.862, 1.982, 24.57], [5.865, 2.176, 16.908], [0.648, 7.281, 13.694], [1.608, 8.685, 17.887], [5.716, 0.231, 24.142], [10.968, 3.731, 24.148], [7.208, 4.981, 19.338], [1.014, 1.748, 21.018], [1.938, 7.231, 22.756], [7.189, 7.233, 22.758], [2.059, 2.041, 19.416], [5.716, 3.732, 24.143], [6.863, 5.482, 24.571], [3.297, 0.46, 18.862], [4.53, 0.513, 17.209], [8.378, 9.15, 20.922], [8.303, 1.983, 23.048], [4.421, 1.98, 24.512], [4.423, 5.483, 24.513], [1.616, 5.481, 24.568], [10.968, 7.231, 24.148], [6.328, 3.138, 19.725], [3.582, 5.338, 17.689], [4.465, 7.228, 22.557], [7.098, 7.155, 19.583], [11.086, 0.738, 18.774], [9.713, 3.73, 22.566], [8.304, 5.483, 23.05], [6.863, 8.984, 24.57], [4.509, -0.035, 20.451], [3.56, 7.108, 18.853], [10.791, 8.89, 20.386], [0.588, 0.442, 13.623], [9.047, 7.543, 20.04], [8.588, 0.976, 17.239], [3.209, 3.749, 18.942], [6.871, 7.701, 12.714], [9.931, 4.158, 15.836], [6.812, 6.023, 14.182], [1.28, 5.446, 14.865], [5.858, 10.342, 12.99], [8.478, 6.032, 17.883], [7.317, 9.871, 14.434], [1.653, 9.207, 15.481], [4.481, 1.85, 11.884], [5.574, 8.889, 20.634], [7.13, 3.907, 15.439], [3.716, 3.571, 12.833], [10.557, 10.264, 17.0], [8.657, 6.264, 14.723], [2.701, 6.75, 16.256], [2.846, 5.234, 13.198], [4.679, 4.485, 16.371], [0.5, 9.154, 13.561], [1.825, 4.188, 16.747], [4.935, 2.918, 14.383], [9.418, 9.189, 15.35], [1.095, 9.218, 11.497], [8.348, 3.486, 17.98], [10.314, 4.853, 17.806]]}, "run_times": ["melt and quench of 2 cells with the learned potential PET-MAD, 64 runs (173 atoms): 2,969 to 5,810 s each on 4 vCPUs (AMD EPYC, Intel Xeon).", "r²SCAN relaxation in VASP, 127 runs (173 atoms): 1,730 to 6,597 s each on 16 vCPUs (AMD EPYC, Intel Xeon).", "HSE06 single point in VASP, 4 runs (173 atoms): 1,782 to 3,195 s each on 16 vCPUs (AMD EPYC, Intel Xeon).", "r²SCAN relaxation in VASP, with no result as it passed its time limit: 24,004 s on 16 vCPUs (Intel Xeon)."]}